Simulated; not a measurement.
{"formula": "NiFe2Se4", "space_group": "C2/m", "property": "orbital make-up of the electronic states", "method": {"name": "r²SCAN, with Löwdin's projections of the states", "program": "our DFT code", "known_error": "In our tests on 61 crystals, our DFT code and VASP agreed within 0.05 eV on a centre and 1 point on a share nine times in ten, but another choice of orbitals often changes a share by 10 to 60% of itself, and typically moves a centre by 0.1 eV, or by 0.3 for an early metal's d and 0.7 for a metal's p."}, "notes": ["Our DFT code projects the states on free atoms' orbitals, made orthogonal by Löwdin's method, and our own script averages over energy, so counts and shares are approximate.", "A shell's centre is the mean energy of the middle 80% of its filled states, over all its element's atoms, and its marks are the means around their 10% and 90% points. Its count includes its share of the bonds, so a formally empty shell has one too.", "Energies are from the Fermi level, and states are counted down to −12 eV, or −17 for Se 4p. A shell may have gaps between its marks, so its centre is a mean and needn't be a level. Weight in a distant band can pull a mark far out, and the centre too.", "Densities of states are of both spins, and are converged to about 5%, except beside narrow peaks and in dips. Those at the Fermi level are averaged over about 0.1 eV, so beside a steep edge they take in its tail.", "The rest of the states lies in shells that aren't named, such as most elements' outer s, or in no orbital, as between the atoms. Most metals' empty p shells aren't projected on, so their neighbours' counts and shares take in part of that weight.", "These states are calculated without spin–orbit coupling, which would split Se 4p.", "The remaining notes are on the crystal's structure and ground state.", "Without a U, r²SCAN can turn an insulating sulfide or selenide with moments into a metal, as r²SCAN did GaV₄S₈ in our tests, though most such metals had no gap in HSE06 either.", "r²SCAN can give a metal moments that are too large, or that the real one lacks, and can choose the wrong order."], "caution": "The crystal's structure or ground state is in some doubt; see the notes after the results.", "structure": {"cell": {"a": 15.132, "b": 3.314, "c": 7.069, "beta": 129.47}, "sites": [["Ni", "2a", 0, 0, 0], ["Fe", "4i", 0.2332, 0, 0.331], ["Se", "4i", 0.116, 0, 0.4644], ["Se", "4i", 0.3795, 0, 0.0024]], "relaxed_in": "r²SCAN", "starting_structure": "a calculated one from the Materials Cloud three-dimensional crystals database, as copied in the data set Massive Atomic Diversity"}, "values": {"filled_shells": {"Ni 3d": {"electrons_per_atom": 8.6, "centre_eV": -2.51, "lower_mark_eV": -4.4, "upper_mark_eV": -1.2}, "Fe 3d": {"electrons_per_atom": 6.5, "centre_eV": -3.08, "lower_mark_eV": -5.1, "upper_mark_eV": -0.8}, "Se 4p": {"electrons_per_atom": 4.5, "centre_eV": -3.65, "lower_mark_eV": -6.0, "upper_mark_eV": -1.1}}, "states_at_the_fermi_level_per_eV_per_atom": 0.34, "mean_states_per_eV_per_atom_in_ranges_from_the_fermi_level": {"−1.5 to 0 eV": 0.68, "−0.3 to 0 eV": 0.42, "0 to 0.3 eV": 0.38, "0 to 1.5 eV": 0.71}, "shares_at_the_fermi_level_percent": {"Se 4p": 52, "Fe 3d": 29, "Ni 3d": 15, "the rest": 4}, "states_at_the_fermi_level_per_eV_per_atom_of_its_element": {"Ni 3d": 0.35, "Fe 3d": 0.34, "Se 4p": 0.31}}, "ground_state": {"method": "r²SCAN", "program": "our DFT code", "energy_above_hull_meV_per_atom": 82, "magnetic_order": "ferrimagnetic", "kind_of_order_is_decided_in_this_method": false}, "notes_on_the_results": {"notes": ["Within 1.5 eV of the Fermi level the density of states, per eV and atom and averaged over about 0.1 eV, is highest (1.33) at +1.00 eV. Within 1.5 eV of the Fermi level it is lowest (0.34) at +0.05 eV.", "The remaining notes are on the crystal's structure and ground state.", "The crystal's relaxation moved far from the starting structure.", "The magnetic order is undecided, since the lowest states are too close to rank with confidence."]}, "run_times": {"this_property": ["Our DFT code, r²SCAN single point with density of states (7 atoms, 726 k-points, 4,410-point k-mesh for the density of states, spin-polarised): 2.6 min on 16 vCPUs (Intel Xeon)."]}}